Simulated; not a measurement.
{"formula": "GdFeTeO6", "space_group": "P-31c", "property": "Bader charges", "method": {"name": "r²SCAN+U (U = 2.5 eV on Fe), with Bader's analysis of the density", "program": "our DFT code", "known_error": "In our tests on over 100 crystals, our DFT code's and VASP's mean charges of an element differed by 0.01 e in the median, and by about 0.3 e at most, in perchlorates, where our DFT code's match a calculation with all the electrons."}, "notes": ["A Bader charge is not an oxidation state: in a salt it's usually smaller, and in an alloy it also counts how the atoms share the space.", "Our own script averages the atoms' charges, and gives any maximum of the density on a bond between two like atoms of a non-metal or metalloid to those atoms.", "The values leave out spin–orbit coupling.", "The remaining notes are on the crystal's structure and ground state.", "In our tests on oxides, the gap in r²SCAN with a U missed measured ones by 0.5 eV on average, and was about as often too wide as too narrow.", "r²SCAN+U can choose the wrong magnetic order, or give one to a crystal that really has none."], "caution": "Some of these results are doubtful; see the notes after them.", "values": {"mean_charges_e": null}, "structure": {"cell": {"a": 5.181, "c": 9.875}, "sites": [["Gd", "2b", 0, 0, 0], ["Fe", "2c", "1/3", "2/3", 0.25], ["Te", "2d", "2/3", "1/3", 0.25], ["O", "12i", 0.0145, 0.371, 0.6408]], "relaxed_in": "r²SCAN+U (U = 2.5 eV on Fe)", "starting_structure": "a guess, made by putting other elements into another crystal's structure, and relaxing or resizing it with learned potentials"}, "ground_state": {"method": "r²SCAN+U", "program": "our DFT code", "energy_above_hull_meV_per_atom": 0, "magnetic_order": "antiferromagnetic", "kind_of_order_is_decided_in_this_method": false}, "notes_on_the_results": {"notes": ["A run for this analysis departs from the ground state's: the energy differs by over 25 meV per atom and a moment differs by 3.06 μB. So one of the two isn't converged, or they are in different states. For that reason its figures, which follow, don't count as the crystal's values.", "Bader charges, in e, as each element's mean: Gd +2.31, Fe +1.69, Te +3.45 and O −1.24.", "The atoms' regions have mean volumes, in Å³, of: Gd 15.1, Fe 8.2, Te 8.4 and O 13.9.", "The remaining notes are on the crystal's structure and ground state.", "The magnetic order is undecided, since the lowest states are too close to rank with confidence."]}, "run_times": {"this_property": ["Our DFT code, r²SCAN+U single point with Bader charges, with its SCF unconverged (36 atoms, 128 k-points, spin-polarised): 16 min on 16 vCPUs (Intel Xeon).", "Our DFT code, r²SCAN+U single point with Bader charges (36 atoms, 128 k-points, spin-polarised): 40 min on 16 vCPUs (Intel Xeon).", "Together these used 15 vCPU-hours."]}}